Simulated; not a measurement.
{"formula": "Sc2CoSi2", "space_group": "Pbam", "property": "altermagnetism and spin splitting", "method": {"name": "r²SCAN", "program": "dft", "known_error": "Its classing of a given order agreed with a second analysis for all 137 antiferromagnets in our tests, so it is as sure as the calculated order and structure."}, "notes": ["The remaining notes are on the crystal's structure and ground state.", "r²SCAN puts the magnetic metals Cr, Fe and Co too low in energy beside many of their compounds, so one that has been made can seem unstable, most of all where that element is among its competing phases.", "r²SCAN can give a metal moments that are too large, or that the real one lacks, and can choose the wrong order."], "caution": "The crystal's structure or ground state is in some doubt; see the notes after the results.", "structure": {"cell": {"a": 5.952, "b": 6.309, "c": 4.205}, "sites": [["Sc", "4g", 0.208, 0.361, 0], ["Co", "2b", 0, 0, 0.5], ["Si", "4h", 0.1337, 0.645, 0.5]], "relaxed_in": "r²SCAN", "starting_structure": "a calculated one from the Alexandria database"}, "values": {"is_altermagnet": false, "largest_spin_moment_within_a_sphere_μB": 0.72, "best_other_order_less_best_altermagnet_meV_per_magnetic_atom": -12}, "ground_state": {"method": "r²SCAN", "program": "dft", "energy_above_hull_meV_per_atom": 94, "magnetic_order": "antiferromagnetic"}, "notes_on_the_results": {"notes": ["In the calculated order, spins are opposed in all of the Co–Co pairs at 4.21 Å and in half at 4.34 Å. The real crystal's pattern can be another.", "It isn't an altermagnet, since a translation takes one spin's atoms to the other's, which makes the two spins' bands the same at every k-point. Of the orders that were searched, the best altermagnet lies 12 meV per Co higher.", "The remaining notes are on the crystal's structure and ground state.", "The crystal's relaxation began in space group P4/mbm with 10 atoms in the primitive cell, and didn't keep that symmetry.", "Another structure of this formula, one from the Materials Project in space group C2/m, lies 91 meV per atom below the crystal.", "Against the structure on which the magnetic orders were first compared, the lowest one's relaxation strains the crystal by up to 4.4% and shifts atoms by up to 0.31 Å."]}}